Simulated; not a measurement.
{"formula": "YZrP2", "space_group": "R-3m", "property": "Bader charges", "method": {"name": "r²SCAN, with Bader's analysis of the density", "program": "our DFT code", "known_error": "In our tests on over 100 crystals, our DFT code's and VASP's mean charges of an element differed by 0.01 e in the median, and by about 0.3 e at most, in perchlorates, where our DFT code's match a calculation with all the electrons."}, "notes": ["A Bader charge is not an oxidation state: in a salt it's usually smaller, and in an alloy it also counts how the atoms share the space.", "Our own script averages the atoms' charges, and gives any maximum of the density on a bond between two like atoms of a non-metal or metalloid to those atoms.", "Electrons between the atoms, as in an electride, count as an atom's unless the density has a maximum there."], "structure": {"cell": {"a": 3.851, "c": 19.088}, "sites": [["Y", "3a", 0, 0, 0], ["Zr", "3b", 0, 0, 0.5], ["P", "6c", 0, 0, 0.2449]], "relaxed_in": "r²SCAN", "starting_structure": "a calculated one from the Alexandria database"}, "values": {"mean_charges_e": {"Y": 1.78, "Zr": 1.82, "P": -1.8}, "mean_basin_volumes_Å3": {"Y": 14.6, "Zr": 13.9, "P": 26.6}}, "ground_state": {"method": "r²SCAN", "program": "our DFT code", "energy_above_hull_meV_per_atom": 17, "magnetic_order": "none"}, "run_times": {"this_property": ["Our DFT code, r²SCAN single point with Bader charges (4 atoms, 2,916 k-points): 15 s on 4 vCPUs (AMD EPYC)."]}}